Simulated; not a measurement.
{"formula": "Tl2BaPuCl8", "space_group": "P2/m", "property": "refractive index and optical absorption", "method": {"name": "r²SCAN+rVV10 by independent particles, moved to HSE06's gap, without excitons, local fields, phonons or spin–orbit coupling", "program": "dft", "known_error": "We have no test on magnets, and in our tests on 54 other crystals with direct gaps over 1.2 eV, it missed the refractive index measured below the gap by 3% on average."}, "notes": ["Spin–orbit coupling, which is left out, splits a partly filled f shell, and may change the gap and this spectrum markedly.", "The onsets share the error of HSE06's gap. We have no test on such magnets, and in our tests on four magnetic dioxides of actinides HSE06 missed the measured gap by 0.3 eV on average.", "Coordinates of k are in the reciprocal axes of the conventional cell.", "The remaining notes are on the crystal's structure and ground state.", "A partly filled 5f shell has several states in r²SCAN, and a calculation can end in one that is up to 0.1 eV per atom above the lowest, with another gap and another ranking of the magnetic orders.", "r²SCAN puts the filled 5f levels of plutonium too high and the empty ones too low, so the real gap may be much wider than r²SCAN's, as it was by 1.5 to 2 eV in our tests of three dioxides.", "r²SCAN+rVV10 can choose the wrong magnetic order, or give one to a crystal that really has none."], "caution": "Some of these results are doubtful; see the notes after them.", "values": {"refractive_index_at_long_wavelengths": 2.13, "electronic_permittivity": 4.53, "refractive_index_at_589_nm": 2.01, "refractive_index_at_589_nm_by_polarisation": {"nearly perpendicular to the ab plane": 1.92, "along b": 2.04, "at 9° from a": 2.05}, "birefringence_at_long_wavelengths": 0.104, "birefringence_at_589_nm": 0.13, "abbe_number": null, "onset_of_direct_absorption_at_1_per_μm_eV": 1.07, "onset_above_band_gap_eV": 0.16, "onset_of_direct_absorption_at_10_per_μm_eV": 4.88, "direct_absorption_at_589_nm_per_μm": 3.9, "efficiency_of_an_ideal_solar_cell_0.5_μm_thick_by_direct_absorption_percent": 25.2}, "structure": {"cell": {"a": 4.858, "b": 9.879, "c": 7.47, "beta": 91.05}, "sites": [["Tl", "2i", 0, 0.2502, 0], ["Ba", "1g", 0.5, 0, 0.5], ["Pu", "1h", 0.5, 0.5, 0.5], ["Cl", "2m", -0.0054, 0, 0.247], ["Cl", "2n", -0.0024, 0.5, 0.2977], ["Cl", "4o", 0.4957, 0.2826, 0.718]], "relaxed_in": "r²SCAN+rVV10", "starting_structure": "a calculated one from the Alexandria database"}, "ground_state": {"method": "r²SCAN+rVV10", "program": "dft", "energy_above_hull_meV_per_atom": 57, "magnetic_order": "ferromagnetic", "kind_of_order_is_decided_in_this_method": false}, "notes_on_the_results": {"notes": ["Every transition is moved up by 0.67 eV, which makes the least direct gap 1.07 eV, as in HSE06. The band gap in HSE06 is 0.91 eV, and without phonons nothing is absorbed between the two.", "The transition across r²SCAN+rVV10's least direct gap, at a point near k = (0.5, 0.21, −0.5), is weak: its Kane energy 2|p|²/m is 0.07 eV, as a mean over polarisations. No transition at that point up to 3.0 eV higher has a mean Kane energy of 1 eV.", "The polarisations' onsets lie close together: their spread, from where one reaches 1 per μm to where all do, is 0.07 eV.", "Up to 8 eV, the mean ε₂, smoothed by 0.1 eV, has peaks of 2.0 at 1.3 eV, 1.0 at 2.5 eV, 1.7 at 5.1 eV and 4.9 at 7.2 eV.", "Light of 589 nm lies above the direct gap, so the index there is the real part of a complex one, which we haven't tested and which can change fast with the wavelength. The mean index doesn't rise from 656 nm to 486, where it is 1.98 and 1.95, so it has no Abbe number.", "Sunlight (AM1.5G) offers 52.1 mA/cm² above the band gap of 0.91 eV, of which a film 500 nm thick on a mirror, with no reflection at its front, absorbs 44.3 by direct transitions. With only the radiative loss of a perfect absorber with that gap, a film's efficiency would be 25.2%. That is as uncertain as the absorption near the edge.", "The shift exceeds the gap that it corrects, so the strength of the absorption near the edge is uncertain. Where that absorption is strong, the index is uncertain too, even at long wavelengths. In a magnet one shift for all transitions is crude, and those within an ion's own shell, which colour many such crystals, are missing. With Tl and Pu, spin–orbit coupling could lower the edge by anything from almost nothing to about 1.2 eV, and no value from this spectrum is corrected for that. If p, d or f levels of Tl and Pu form a band edge, spin–orbit coupling mixes them, which can brighten a weak or forbidden transition, though not one that parity forbids. r²SCAN+rVV10 misplaces the f levels of Pu, so the transitions from or to them are unreliable.", "The remaining notes are on the crystal's structure and ground state.", "The crystal's relaxation moved far from the starting structure.", "The crystal's strongest bonds, judged by their lengths, formed layers before its relaxation, and now form a three-dimensional network.", "The ground state's moments on plutonium are the spins alone, without the orbital moments that spin–orbit coupling brings. The real moments on plutonium, and their order, may be quite different, or they may vanish.", "The magnetic order is undecided, since the lowest states are too close to rank with confidence.", "The magnetic order is in doubt, since the runs that ranked the orders may have filled the orbitals differently."]}, "run_times": {"this_property": ["HSE06 single point with band energies, 2 runs (12 atoms, 24 k-points, bands at 6 k-points, spin-polarised): 8.8 to 36 min each on 16 vCPUs (Intel Xeon).", "PBEsol+U single point, 2 runs (12 atoms, 12 k-points, spin-polarised): 23 to 45 s each on 4 vCPUs (Intel Xeon).", "PBEsol+U search for the lowest filling of the orbitals (12 atoms, 12 k-points, spin-polarised, light settings): 5.0 min on 4 vCPUs (Intel Xeon).", "r²SCAN+rVV10 single point with independent-particle optics, 2 runs (12 atoms, 108 k-points, spin-polarised): 69 s (1 k-point for the optics, 33 empty bands) and 12 min (81 empty bands, k·p interpolation between the k-points) on 16 vCPUs (Intel Xeon).", "Together these used 16 vCPU-hours."]}}